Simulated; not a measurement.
{"conductor": "RuAl (CsCl type)", "boundary": "Σ59 (553)[1-10] symmetric tilt boundary", "disorientation_deg": 46.0, "series": ["The resistance of grain boundaries in RuAl (CsCl type): symmetric tilt about [1-10]", "The resistance of the Σ59 (553)[1-10] symmetric tilt boundary in cubic conductors"], "method": "Landauer transmission at zero bias between two semi-infinite perfect crystals, from plane-wave PAW DFT in our DFT code, in r²SCAN, PBEsol and LAK (the meta-GGA of Lebeda, Aschebrock and Kümmel), all on one structure. The junction's potential comes from a slab of 285 atoms, with about 15 Å or more of each crystal, k-points that span 57 Å or more, Fermi–Dirac occupations at 300 K and no search for lower electronic states. Each crystal's potential comes from a bulk run of its own. The plane waves fade out smoothly around 450 eV in r²SCAN, 360 eV in PBEsol and 570 eV in LAK. The conductance per area, G, is averaged over the electrons' energies at 300 K, with the atoms at rest, and is summed over 223 inequivalent k-points in r²SCAN, which the program refined. With G₁ and G₂ the perfect crystals' ballistic conductances, the specific resistance is 1/G − (1/G₁ + 1/G₂)/2, a formula that takes the arriving electrons' directions to be randomised. 1 fΩ m² is 10⁻¹⁵ Ω m². In r²SCAN, PBEsol and LAK we left out the program's second self-consistent run, at 300 K and on refined k-points.", "structure_found_by": "The clean boundary is flat, ordered and at 0 K. 744 trials on interatomic potentials, ranked by the learned potential PET-MAD, proposed its forms, at the crystal's own composition. r²SCAN relaxed the best in a periodic bicrystal, whose boundaries are about 13 Å apart, and this is the lowest that ended soundly, or the simplest that ties with it. It was then set between two perfect crystals at r²SCAN's lattice, which were held at the offset of that bicrystal's grains, and r²SCAN relaxed the 26 Å between them again, in a slab with about 7 Å or more of each.", "tests": "On 15 ordered grain boundaries in 11 conductors, 25 Å of each crystal in the slab changed the resistance by at most 0.5%. Relaxing a region about 10 Å thicker around each of those boundaries changed its resistance by at most 2%. As a second code, SIESTA with TBtrans repeated 200 of our smaller ordered boundaries in PBEsol, on the same structures and by the same formula. Of those, 95 had a guest, and 183 were drawn at random. It gave no result on 2 more. Our DFT code's whole resistance differed from SIESTA's by a median 1.3%, and by at most 20%.", "lab_check": "We found no usable measurement of the resistance of a boundary or fault in such a compound. On elemental metals' clean boundaries this method missed its lab check, as in earlier studies, since real polycrystals resisted up to several times as much.", "results": {"r²SCAN": {"specific_resistance_fOhm_m2": 1.08, "conductance_per_fOhm_m2": 0.5542, "perfect_crystal's_ballistic_conductance_per_fOhm_m2": 1.38, "percent_of_channels_reflected": 60.0, "program's_estimate_of_the_k_sum's_error_in_the_conductance_percent": 0.5}, "PBEsol": {"specific_resistance_fOhm_m2": 1.03, "conductance_per_fOhm_m2": 0.5699, "perfect_crystal's_ballistic_conductance_per_fOhm_m2": 1.38, "percent_of_channels_reflected": 58.8, "program's_estimate_of_the_k_sum's_error_in_the_conductance_percent": 0.6}, "LAK": {"specific_resistance_fOhm_m2": 1.15, "conductance_per_fOhm_m2": 0.5338, "perfect_crystal's_ballistic_conductance_per_fOhm_m2": 1.38, "percent_of_channels_reflected": 61.4, "change_in_the_resistance_on_every_other_k_point_percent": 0.2}}, "range_across_methods_as_percent_of_their_mean": 10.9, "resistivity_that_one_such_boundary_across_a_line_every_10_nm_would_add_uOhm_cm": {"r²SCAN": 10.8, "PBEsol": 10.3, "LAK": 11.5}, "copper_calculated_likewise": {"boundary": "Σ5 (210)[001] symmetric tilt boundary", "specific_resistance_fOhm_m2": {"r²SCAN": 0.142, "PBEsol": 0.14, "LAK": 0.146}, "this_boundary's_over_that": {"r²SCAN": 7.6, "PBEsol": 7.4, "LAK": 7.9}}, "the_boundary": {"about": "In r²SCAN, for the clean boundary in the periodic bicrystal. A bond joins unlike atoms within 3.23 Å. An atom is disturbed if its neighbours lie, as a root mean square, over a tenth of the shortest bond from their places in either grain.", "lattice_constants_A": [2.983, 2.983, 2.983], "energy_J_m2": 1.498, "excess_volume_A3_per_A2": 0.27, "repeat's_area_A2": 68.4, "the_boundary's_plane_is": "a mirror", "disturbed_atoms_per_nm2": 39.5, "net_bonds_missing_per_nm2": 8.8, "shortest_distances_A": {"bicrystal": {"Al–Al": 2.51, "Al–Ru": 2.33, "Ru–Ru": 2.49}, "bulk": {"Al–Al": 2.98, "Al–Ru": 2.58, "Ru–Ru": 2.98}}}, "its_electrons": {"method": "r²SCAN", "percent_reflected_at_0.15_eV_below_the_Fermi_level_at_it_and_0.15_eV_above": [58, 60, 62]}, "structure": {"repeat_in_the_plane_A": [[4.2186, 0.0, 0.0], [-2.1093, 16.202, 0.0]], "lower_crystal": {"fills_the_heights_below_A": 0.619, "vectors_A": [[4.2186, 0.0, 0.0], [-2.1093, 16.202, 0.0], [2.1093, -6.316, 0.3884]], "atoms_A": [["Ru", 1.055, 8.101, 6.735], ["Al", 1.055, 7.552, 9.259]]}, "atoms_between_A": [["Al", 3.164, 0.684, 0.717], ["Ru", 3.164, 5.631, 0.914], ["Al", -1.055, 10.572, 1.101], ["Ru", -1.055, 15.525, 1.3], ["Al", 1.055, 4.254, 1.499], ["Ru", 1.055, 9.2, 1.689], ["Al", 1.055, 14.151, 1.872], ["Ru", 3.164, 2.881, 2.081], ["Al", 3.164, 7.825, 2.268], ["Ru", -1.055, 12.775, 2.447], ["Al", 1.055, 1.513, 2.677], ["Ru", 1.055, 6.45, 2.86], ["Al", 1.055, 11.4, 3.044], ["Ru", 3.164, 0.143, 3.246], ["Al", 3.164, 5.067, 3.438], ["Ru", -1.055, 10.024, 3.621], ["Al", -1.055, 14.979, 3.82], ["Ru", 1.055, 3.703, 4.037], ["Al", 1.055, 8.646, 4.215], ["Ru", 1.055, 13.608, 4.385], ["Al", 3.164, 2.329, 4.607], ["Ru", 3.164, 7.259, 4.781], ["Al", -1.055, 12.246, 4.943], ["Ru", 1.055, 0.966, 5.215], ["Al", 1.055, 5.892, 5.4], ["Ru", 1.055, 10.851, 5.561], ["Al", 1.055, 15.794, 5.777], ["Ru", 3.164, 4.513, 5.967], ["Al", -1.055, 9.451, 6.126], ["Ru", -1.055, 14.45, 6.34], ["Al", 1.055, 3.153, 6.593], ["Ru", 1.055, 8.088, 6.736], ["Al", 1.055, 13.084, 6.887], ["Ru", 3.164, 1.777, 7.14], ["Al", 3.164, 6.712, 7.299], ["Ru", -1.055, 11.681, 7.419], ["Al", 1.055, 0.426, 7.805], ["Ru", 1.055, 5.342, 7.945], ["Al", 1.055, 10.286, 8.094], ["Ru", 1.055, 15.265, 8.32], ["Al", 3.164, 3.935, 8.504], ["Ru", -1.055, 8.913, 8.637], ["Al", -1.055, 13.917, 8.818], ["Ru", 1.055, 2.617, 9.158], ["Al", 1.055, 7.543, 9.298], ["Ru", 1.055, 12.518, 9.368], ["Al", 3.164, 1.236, 9.646], ["Ru", 3.164, 6.114, 9.814], ["Al", -1.055, 11.18, 9.839], ["Ru", -1.055, 16.095, 10.477], ["Al", 1.055, 4.807, 10.534], ["Ru", 1.055, 9.767, 10.684], ["Al", 1.055, 14.637, 10.817], ["Al", -1.055, 8.232, 11.013], ["Ru", 3.164, 3.381, 11.11], ["Ru", -1.055, 13.34, 11.275], ["Al", 1.055, 2.113, 11.733], ["Al", 1.055, 12.012, 11.846], ["Ru", 1.055, 7.008, 12.018], ["Ru", 3.164, 0.561, 12.202], ["Al", 3.164, 5.566, 12.21], ["Ru", -1.055, 10.408, 12.227], ["Al", -1.055, 15.512, 13.47], ["Al", 1.055, 9.322, 13.47], ["Al", -1.055, 12.593, 13.47], ["Al", 3.164, 2.793, 13.47], ["Ru", 1.055, 14.084, 13.47], ["Ru", 1.055, 4.355, 13.47], ["Ru", 3.164, 7.918, 13.47], ["Ru", -1.055, 10.408, 14.714], ["Al", 3.164, 5.566, 14.73], ["Ru", 3.164, 0.561, 14.739], ["Ru", 1.055, 7.008, 14.922], ["Al", 1.055, 12.012, 15.094], ["Al", 1.055, 2.113, 15.208], ["Ru", -1.055, 13.34, 15.665], ["Ru", 3.164, 3.381, 15.83], ["Al", -1.055, 8.232, 15.927], ["Al", 1.055, 14.637, 16.123], ["Ru", 1.055, 9.767, 16.256], ["Al", 1.055, 4.807, 16.407], ["Ru", -1.055, 16.095, 16.464], ["Al", -1.055, 11.18, 17.101], ["Ru", 3.164, 6.114, 17.126], ["Al", 3.164, 1.236, 17.294], ["Ru", 1.055, 12.518, 17.573], ["Al", 1.055, 7.543, 17.643], ["Ru", 1.055, 2.617, 17.782], ["Al", -1.055, 13.917, 18.122], ["Ru", -1.055, 8.913, 18.303], ["Al", 3.164, 3.935, 18.437], ["Ru", 1.055, 15.265, 18.62], ["Al", 1.055, 10.286, 18.847], ["Ru", 1.055, 5.342, 18.995], ["Al", 1.055, 0.426, 19.136], ["Ru", -1.055, 11.681, 19.522], ["Al", 3.164, 6.712, 19.641], ["Ru", 3.164, 1.777, 19.8], ["Al", 1.055, 13.084, 20.053], ["Ru", 1.055, 8.088, 20.205], ["Al", 1.055, 3.153, 20.347], ["Ru", -1.055, 14.45, 20.6], ["Al", -1.055, 9.451, 20.815], ["Ru", 3.164, 4.513, 20.973], ["Al", 1.055, 15.794, 21.163], ["Ru", 1.055, 10.851, 21.379], ["Al", 1.055, 5.892, 21.54], ["Ru", 1.055, 0.966, 21.725], ["Al", -1.055, 12.246, 21.998], ["Ru", 3.164, 7.259, 22.159], ["Al", 3.164, 2.329, 22.333], ["Ru", 1.055, 13.608, 22.556], ["Al", 1.055, 8.646, 22.726], ["Ru", 1.055, 3.703, 22.904], ["Al", -1.055, 14.979, 23.12], ["Ru", -1.055, 10.024, 23.32], ["Al", 3.164, 5.067, 23.502], ["Ru", 3.164, 0.143, 23.695], ["Al", 1.055, 11.4, 23.896], ["Ru", 1.055, 6.45, 24.081], ["Al", 1.055, 1.513, 24.264], ["Ru", -1.055, 12.775, 24.493], ["Al", 3.164, 7.825, 24.673], ["Ru", 3.164, 2.881, 24.86], ["Al", 1.055, 14.151, 25.068], ["Ru", 1.055, 9.2, 25.251], ["Al", 1.055, 4.254, 25.441], ["Ru", -1.055, 15.525, 25.64], ["Al", -1.055, 10.572, 25.84], ["Ru", 3.164, 5.631, 26.027], ["Al", 3.164, 0.684, 26.223]], "upper_crystal": {"fills_the_heights_above_A": 26.322, "vectors_A": [[-4.2186, 0.0, 0.0], [2.1093, -16.202, 0.0], [-2.1093, 6.316, 0.3884]], "atoms_A": [["Ru", 1.055, 8.101, 20.205], ["Al", 1.055, 8.65, 22.73]]}}, "run_times": ["r²SCAN relaxation between two leads, in our DFT code (203 atoms): 19 s on one H100.", "r²SCAN transmission in our DFT code (285 atoms): 272 s on one H100.", "PBEsol transmission in our DFT code (285 atoms): 270 s on one H100.", "LAK transmission in our DFT code (285 atoms): 352 s on one H100."]}